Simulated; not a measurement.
{"formula": "KFeF3", "space_group": "Cmmm", "property": "orbital make-up of the electronic states", "method": {"name": "r²SCAN+U (U = 2.5 eV on Fe), with Löwdin's projections of the states", "program": "our DFT code", "known_error": "In our tests on eleven compounds of Cr to Ni, VASP's U, which acts on other orbitals than our DFT code's, gave the d states 1 to 9 points more of the valence edge, in one made the lowest empty state another band's, and moved the d states' centre up by up to 0.4 eV and the anion's p down by up to 0.6 in the five where those were compared, while another choice of orbitals often changes a share by 10 to 60% of itself."}, "notes": ["Our DFT code projects the states on free atoms' orbitals, made orthogonal by Löwdin's method, and our own script averages over energy, so counts and shares are approximate.", "A shell's centre is the mean energy of the middle 80% of its filled states, over all its element's atoms, and its marks are the means around their 10% and 90% points. Its count includes its share of the bonds, so a formally empty shell has one too.", "What a shell has below the lowest energy that is counted, as in the 2s bands of N, O and F, is left out, so its count can be short.", "Energies are from the valence-band top, and states are counted down to −12 eV, or −17 for K 3p. A shell may have gaps between its marks, so its centre is a mean and needn't be a level. Weight in a distant band can pull a mark far out, and the centre too.", "The U lowers the filled states of the shell that it acts on and raises the empty ones, so these figures depend on its size.", "The shares of the highest filled and the lowest empty state are means over any states that are degenerate with them. Those within 0.3 eV can differ, since a flatter band nearby can outweigh that state.", "The rest of the states lies in shells that aren't named, such as most elements' outer s, or in no orbital, as between the atoms. At the lowest empty state it is so large that the named shells are a poor description. Most metals' empty p shells aren't projected on, so their neighbours' counts and shares take in part of that weight.", "The remaining notes are on the crystal's structure and ground state.", "In our tests on five chlorides and bromides, the gap in r²SCAN with a U was up to 1.5 eV too narrow. We have tested no fluoride, whose gap may be several eV too narrow.", "r²SCAN+U can choose the wrong magnetic order, or give one to a crystal that really has none.", "With a U, an order of the d orbitals can distort a crystal far more than it really does."], "caution": "The crystal's structure or ground state is in some doubt; see the notes after the results.", "structure": {"cell": {"a": 5.673, "b": 5.9, "c": 4.172}, "sites": [["K", "2a", 0, 0, 0], ["Fe", "2c", 0.5, 0, 0.5], ["F", "2b", 0.5, 0, 0], ["F", "4f", 0.25, 0.25, 0.5]], "relaxed_in": "r²SCAN+U (U = 2.5 eV on Fe)", "starting_structure": "a measured one from the Crystallography Open Database"}, "values": {"filled_shells": {"K 3p": {"electrons_per_atom": 6.0, "centre_eV": -13.4, "lower_mark_eV": -13.5, "upper_mark_eV": -13.3}, "Fe 3d": {"electrons_per_atom": 6.1, "centre_eV": -3.35, "lower_mark_eV": -6.6, "upper_mark_eV": -0.4}, "F 2p": {"electrons_per_atom": 5.8, "centre_eV": -5.23, "lower_mark_eV": -6.8, "upper_mark_eV": -3.7}}, "shares_within_0.3_eV_of_the_valence_band_top_percent": {"Fe 3d": 92, "F 2p": 8}, "shares_within_0.3_eV_of_the_conduction_band_bottom_percent": {"Fe 3d": 93, "F 2p": 4, "the rest": 4}, "shares_of_the_highest_filled_state_percent": {"Fe 3d": 91, "F 2p": 9}, "shares_of_the_lowest_empty_state_percent": {"Fe 3d": 19, "F 2p": 1, "the rest": 80}}, "ground_state": {"method": "r²SCAN+U", "program": "our DFT code", "energy_above_hull_meV_per_atom": 0, "magnetic_order": "antiferromagnetic"}, "notes_on_the_results": {"notes": ["The highest energy at which K 3p holds most of the states is −13.26 eV, and the next band begins 5.45 eV above that.", "The remaining notes are on the crystal's structure and ground state.", "The crystal's relaxation began in space group Pm-3m with 5 atoms in the primitive cell, and didn't keep that symmetry.", "The electrons with a U may settle in several states, and this is the lowest that a search found in this cell."]}, "run_times": {"this_property": ["Our DFT code, r²SCAN+U single point with density of states (10 atoms, 6×6×6 k-mesh, 14×14×14 k-mesh for the density of states, spin-polarised): 38 s on 16 vCPUs (AMD EPYC)."]}}